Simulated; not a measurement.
{"formula": "LaV2Al20", "space_group": "Fd-3m", "property": "relaxed structure and ground state", "method": {"name": "BEEF-vdW", "program": "VASP 6.6.1", "in_general": "The crystal is relaxed with density functional theory in VASP, a plane-wave PAW code, using BEEF-vdW, a nonlocal van der Waals functional that was trained on molecules, solids and surfaces, with spin. DFT starts from a learned potential's guess (PET-MAD or PET-OMat) where that lies near the starting structure, and from the starting structure too where the guess goes far. A few collinear magnetic orders are tried wherever a moment survives, and the relaxation keeps the starting symmetry unless such an order lowers it. All this is at 0 K, for perfectly ordered crystals, without zero-point energy, spin–orbit coupling or a Hubbard U. VASP gives the energies, forces and stresses, and our own optimiser moves the atoms and the cell, with the stress corrected for the finite cutoff."}, "structure": {"origin_choice": 2, "cell": {"a": 14.564}, "sites": [["La", "8a", 0.125, 0.125, 0.125], ["V", "16d", 0.5, 0.5, 0.5], ["Al", "16c", 0, 0, 0], ["Al", "48f", 0.4875, 0.125, 0.125], ["Al", "96g", 0.0584, 0.0584, 0.3264]], "relaxed_in": "BEEF-vdW", "starting_structure": "a measured one from the Crystallography Open Database", "before_relaxation": {"space_group": "Fd-3m", "origin_choice": 2, "cell": {"a": 14.623}, "sites": [["La", "8a", 0.125, 0.125, 0.125], ["V", "16d", 0.5, 0.5, 0.5], ["Al", "16c", 0, 0, 0], ["Al", "48f", 0.4871, 0.125, 0.125], ["Al", "96g", 0.0586, 0.0586, 0.3264]]}}, "values": {"volume_Å3_per_atom": 16.79, "density_g_per_cm3": 3.36, "formation_energy_eV_per_atom": -0.218, "band_gap_eV": 0.0, "magnetic_order": "none"}, "measured": ["Measured at 293 K: a = 14.623 Å (Kangas et al., Journal of Solid State Chemistry, 2012; COD 1562867). The relaxed volume is 1.2% smaller. In the measured cell, the relaxed fractional coordinates put every atom within 0.01 Å of its measured place."], "notes_on_the_results": {"notes": ["Relaxed LaV₂Al₂₀: space group Fd-3m, 46 atoms in the primitive cell, 16.79 Å³ per atom, 3.36 g/cm³", "Neighbours: La has 16 Al (4 at 3.15 and 12 at 3.24 Å). V has 12 Al (6 at 2.58 and 6 at 2.80 Å) [icosahedron]. Al1 has 12 Al at 3.12 Å and 2 La at 3.15 Å. Al2 has 2 V at 2.58 Å and 10 Al (2 at 2.72, 4 at 2.83 and 4 at 2.84 Å). Al3 has 10 Al at 2.72 to 3.12 Å, 1 V at 2.80 Å and 1 La at 3.24 Å.", "Formation energy: −0.218 eV per atom, from double hcp La (space group P6_3/mmc), bcc V (space group Im-3m) and fcc Al (space group Fm-3m).", "Magnetism: no moments survive from a start with parallel spins.", "Band gap (BEEF-vdW): none, so it is a metal. The density of states at the Fermi level, averaged over about 0.1 eV, is 0.34 per eV per atom."]}, "run_times": {"this_calculation": ["The learned potential PET-OMat, first guess at the structure, which DFT may not use (46 atoms): 14 s on 4 vCPUs (AMD EPYC).", "VASP, BEEF-vdW single point, 2 runs (46 atoms): 2.9 min (2×2×2 k-mesh, spin-polarised, light settings) and 4.2 min (4×4×4 k-mesh) on 32 vCPUs (AMD EPYC).", "The learned potential PET-OMat, finite-difference Hessian to precondition DFT's relaxation (46 atoms): 13 s on 4 vCPUs (AMD EPYC).", "VASP, BEEF-vdW relaxation (46 atoms, 3×3×3 k-mesh, 5 steps): 8.1 min on 32 vCPUs (AMD EPYC).", "VASP, BEEF-vdW single point with band energies (46 atoms, 4×4×4 k-mesh, bands at 22 k-points): 9.1 min on 32 vCPUs (AMD EPYC).", "Together these used 13 vCPU-hours."]}}